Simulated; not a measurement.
{"formula": "SrMgZn2F8", "space_group": "Cmmm", "property": "relaxed structure and formation energy", "method": {"name": "r²SCAN", "program": "dft", "known_error": "On oxides and halides in our tests, it missed measured formation enthalpies by 0.07 eV per atom and volumes by 1% on average. Its competing phases and elements may have used one too. Put on one zero, their energies agreed within 0.13 meV per atom in nine of ten, but about one magnetic run in fifty ended in another state."}, "notes": ["A learned potential took the relaxation's first steps, and DFT finished it. No distortion of lower symmetry was looked for, except any that an order of spins or orbitals brings, so the crystal may be unstable against one.", "The hull is built from a list of measured and predicted phases of these elements, in the same method. Most of those were relaxed by a learned potential and then loosely by DFT, which in a few left the potential's cell as it was.", "A label such as F1 counts that element's sites, in the structure's order.", "The formation energy is relative to fcc Sr (ferromagnetic in r²SCAN, unlike the real metal; the moments lower that metal by about 8 meV per Sr atom), hcp Mg, hcp Zn and F₂ molecules.", "Our list of phases has no other structure of this formula, so none was compared.", "The gap of a halide in r²SCAN is typically 25 to 35% too narrow, by our tests."], "structure": {"cell": {"a": 6.693, "b": 7.032, "c": 6.646}, "sites": [["Sr", "2a", 0, 0, 0], ["Mg", "2d", 0, 0, 0.5], ["Zn", "4l", 0, 0.5, 0.2671], ["F", "4i", 0, 0.3315, 0], ["F", "4j", 0, 0.2967, 0.5], ["F", "8o", 0.2068, 0, 0.2885]], "relaxed_in": "r²SCAN", "before_relaxation": {"source": "a calculated one from the Alexandria database", "space_group": "Cmmm", "cell": {"a": 6.803, "b": 7.141, "c": 6.746}, "sites": [["Sr", "2a", 0, 0, 0], ["Mg", "2d", 0, 0, 0.5], ["Zn", "4l", 0, 0.5, 0.2663], ["F", "4i", 0, 0.3306, 0], ["F", "4j", 0, 0.2973, 0.5], ["F", "8o", 0.2052, 0, 0.2871]]}}, "values": {"formation_energy_eV_per_atom": -3.236, "energy_above_hull_meV_per_atom": 78, "cohesive_energy_eV_per_atom": 4.36, "band_gap_eV": 5.53, "gap_is_direct": false, "least_direct_gap_eV": 5.67, "density_g_per_cm3": 4.19, "volume_Å3_per_atom": 13.03, "magnetic_order": "none", "dimensions_of_bonding": 3, "is_polar": false, "nearest_neighbours_Å": {"Mg–F": 1.97, "Zn–F": 1.97, "Sr–F": 2.33}, "neighbours": {"Sr": "6 F (2 at 2.33 and 4 at 2.36 Å) [SrF₆ octahedron, angles 72 to 108°]", "Mg": "6 F (4 at 1.97 and 2 at 2.09 Å) [MgF₆ octahedron]", "Zn": "6 F (2 at 1.97, 2 at 2.11 and 2 at 2.13 Å) [ZnF₆ octahedron, angles 67 to 104°]", "F1": "2 Zn at 2.13 Å and 1 Sr at 2.33 Å", "F2": "1 Mg at 2.09 Å and 2 Zn at 2.11 Å", "F3": "1 Zn at 1.97 Å, 1 Mg at 1.97 Å and 1 Sr at 2.36 Å"}, "shortest_distances_of_other_pairs_Å": {"Zn–Zn": 3.1, "Sr–Mg": 3.32, "Mg–Zn": 3.69, "Sr–Zn": 3.79}, "lowest_mixture_of_other_formulas": [{"formula": "ZnF2", "space_group": "P4_2/mnm", "share_of_atoms": 0.5, "formation_energy_eV_per_atom": -2.591, "structure_is_from": "the Materials Project"}, {"formula": "MgF2", "space_group": "P4_2/mnm", "share_of_atoms": 0.25, "formation_energy_eV_per_atom": -3.835, "structure_is_from": "the Materials Project"}, {"formula": "SrF2", "space_group": "Fm-3m", "share_of_atoms": 0.25, "formation_energy_eV_per_atom": -4.24, "structure_is_from": "the Materials Project"}], "energy_above_that_mixture_meV_per_atom": 78}, "notes_on_the_results": {"notes": ["Through its 6 F, Sr shares edges with 2 Mg, and corners with 8 Zn. Through its 6 F, Mg shares edges with 2 Sr, and corners with 8 Zn. Through its 6 F, Zn shares edges with 2 Zn, and corners with 4 Sr and 4 Mg.", "No moments survive from a start with parallel spins.", "The band gap is indirect, from the zone-boundary point k = (0.5, 0.5, 0) to Γ. The least direct gap lies at Γ. Here k is in the reciprocal axes of the conventional cell."]}, "run_times": {"relaxation_and_ground_state": ["The learned potential PET-MAD, first guess at the structure, which DFT may not use (12 atoms): 8 s on 4 vCPUs (AMD EPYC).", "r²SCAN single point, 2 runs (12 atoms): 11 s (72 k-points, spin-polarised) and 19 s (256 k-points) on 4 vCPUs (AMD EPYC).", "r²SCAN relaxation (12 atoms, 72 k-points, 4 steps): 14 s on 4 vCPUs (AMD EPYC).", "r²SCAN single point with band energies, 2 runs (12 atoms, 72 k-points): 11 s (bands at 17 k-points) and 15 s (bands at 91 k-points) on 4 vCPUs (AMD EPYC).", "Together these used 5.2 vCPU-minutes."]}}